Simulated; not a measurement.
{"formula": "Ba2Pd4Bi3As", "space_group": "P-4m2", "property": "plasma frequency and Fermi velocity", "method": {"name": "r²SCAN+rVV10", "program": "The DFT code and BoltzTraP2 26.3.1", "known_error": "In our tests on 28 metals, its plasma frequencies missed the measured ones by 13% in the median and were mostly too high, most of all in the magnets Fe and FeSn, at 1.7 and 2.6 times the measured."}, "notes": ["BoltzTraP2 interpolated the bands from 544 irreducible k-points. The sums over the Fermi surface are at 300 K, without spin–orbit coupling. The plasma frequency is Drude's, unscreened. All electrons are taken to have one mean free path λ, which isn't calculated. Correlations that make electrons heavier are left out."], "values": {"plasma_frequency_eV": 3.9, "rms_fermi_velocity_1e5_m_per_s": 5.05, "resistivity_times_mean_free_path_1e-16_ohm_m2": 18.6, "lowest_plasma_frequency_eV": 1.38, "highest_plasma_frequency_eV": 4.67, "resistivity_times_mean_free_path_along_best_axis_1e-16_ohm_m2": 13.2, "resistivity_times_mean_free_path_along_worst_axis_1e-16_ohm_m2": 103}, "structure": {"cell": {"a": 4.822, "c": 10.684}, "sites": [["Ba", "2g", 0, 0.5, 0.253], ["Pd", "1a", 0, 0, 0], ["Pd", "1b", 0.5, 0.5, 0], ["Pd", "2g", 0, 0.5, 0.612], ["Bi", "1c", 0.5, 0.5, 0.5], ["Bi", "2g", 0, 0.5, 0.8727], ["As", "1d", 0, 0, 0.5]], "relaxed_in": "r²SCAN+rVV10", "starting_structure": "a calculated one from the Alexandria database"}, "ground_state": {"method": "r²SCAN+rVV10", "program": "dft", "energy_above_hull_meV_per_atom": 36, "magnetic_order": "none"}, "notes_on_the_results": {"notes": ["The plasma frequency is 4.67 eV in the ab plane and 1.38 along c, with a root mean square of 3.90. On their own k-mesh, these sums have 0.57 states per eV and atom at the Fermi level.", "The resistivity times λ is 13.2 × 10⁻¹⁶ Ω m² in the ab plane and 103 along c, with a harmonic mean of 18.6."]}, "run_times": {"this_property": ["r²SCAN+rVV10 single point with band energies, 7 runs (10 atoms, 192 k-points): from 14 s (bands at 40 k-points) to 46 s (bands at 320 k-points) on 16 vCPUs (AMD EPYC), summing to 3.4 min.", "BoltzTraP2, band interpolation and Boltzmann transport, 4 runs (10 atoms, 5 bands): from 3 s (40 irreducible k-points) to 6 s (228 irreducible k-points) on 4 vCPUs (Intel Xeon), summing to 18 s.", "Together these used 55 vCPU-minutes."]}}